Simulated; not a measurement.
{"series": "Loss of acnac from M(acnac)2 as a radical, in the gas", "what_changes": "the central atom, M", "about": "These values are gathered from the members' own records, and the series may have further members that aren't given here. A pair of members is compared in the methods that have both. The methods disagree on it if two put it in opposite orders, each by more than any stated margin, and it's otherwise too close to tell if one is within that margin. Signs are counted likewise. A percentage is null where the mean size is within the margin. Agreement between methods doesn't show that they're right.", "quantities": [{"quantity": "the reaction's enthalpy at 298 K, in kJ/mol", "methods_and_checks": [{"for": ["Mg(acnac)2", "Ca(acnac)2", "Sr(acnac)2", "Ba(acnac)2", "Zn(acnac)2", "Ge(acnac)2", "Sn(acnac)2"], "about": "Single points, in Gaussian bases, on PBE0-D3(BJ) structures, with shared vibrational and spin–orbit terms. CCSD(T) is in a triple-zeta basis, with MP2's correction to quadruple zeta. A member may never have been made. The check that follows covers only the members that are marked as within it. On 36 measured main-group bond enthalpies (nearly all to H, halogens or alkyls, and none of them to Ga or In), ωB97M-V is off by a mean of 10 kJ/mol (3.1%), and passes the marks that were set beforehand."}, {"for": ["Fe(acnac)2", "Ru(acnac)2", "Co(acnac)2", "Ni(acnac)2", "Pd(acnac)2", "Pt(acnac)2", "Cu(acnac)2"], "about": "Single points, in Gaussian bases, on PBE0-D3(BJ) structures, with shared vibrational and spin–orbit terms. CCSD(T) is in a triple-zeta basis, with MP2's correction to quadruple zeta. A member may never have been made. The check that follows covers only the members that are marked as within it. On 30 measured transition metals' bond enthalpies (nearly all to F, Cl or methyl, and none of them to Zr or Hf), ωB97M-V is off by a mean of 18 kJ/mol (4.8%), and passes the marks that were set beforehand."}], "members": [{"member": "Mg(acnac)2", "ωB97M-V": 500.3, "PBE0-D3(BJ)": 474.6, "r²SCAN-D4": 474.6, "ωB97M(2)": 485.8, "CCSD(T)": 494.7}, {"member": "Ca(acnac)2", "ωB97M-V": 474.2, "PBE0-D3(BJ)": 453.3, "r²SCAN-D4": 453.2, "ωB97M(2)": 462.4, "CCSD(T)": 470.7}, {"member": "Sr(acnac)2", "ωB97M-V": 444.0, "PBE0-D3(BJ)": 423.3, "r²SCAN-D4": 421.8, "ωB97M(2)": 434.2, "CCSD(T)": 443.2}, {"member": "Ba(acnac)2", "ωB97M-V": 430.2, "PBE0-D3(BJ)": 407.7, "r²SCAN-D4": 406.7, "ωB97M(2)": 420.0, "CCSD(T)": 419.1}, {"member": "Fe(acnac)2", "note": "The methods disagree on the spin of Fe(acnac): the sextet is lower in PBE0-D3(BJ) and r²SCAN-D4. Every value is for the quartet.", "ωB97M-V": 448.0, "PBE0-D3(BJ)": 461.6, "r²SCAN-D4": 461.8, "ωB97M(2)": 453.1}, {"member": "Ru(acnac)2", "ωB97M-V": 431.6, "PBE0-D3(BJ)": 435.3, "r²SCAN-D4": 436.7, "ωB97M(2)": 451.4}, {"member": "Co(acnac)2", "note": "The methods disagree on the spin of Co(acnac)2: the doublet is lower in ωB97M(2). Every value is for the quartet.", "ωB97M-V": 427.0, "PBE0-D3(BJ)": 429.4, "r²SCAN-D4": 419.6, "ωB97M(2)": 413.5}, {"member": "Ni(acnac)2", "note": "The methods disagree on the spin of Ni(acnac)2: the singlet is lower in r²SCAN-D4 and ωB97M(2). Every value is for the triplet.", "ωB97M-V": 361.3, "PBE0-D3(BJ)": 358.7, "r²SCAN-D4": 368.0, "ωB97M(2)": 332.3}, {"member": "Pd(acnac)2", "note": "ωB97M-V's reaction energy is 35 kJ/mol below CCSD(T)'s 398 (both electronic), so the main value is unsure.", "ωB97M-V": 346.6, "PBE0-D3(BJ)": 350.9, "r²SCAN-D4": 372.9, "ωB97M(2)": 384.0, "CCSD(T)": 382.0}, {"member": "Pt(acnac)2", "ωB97M-V": 465.7, "PBE0-D3(BJ)": 465.0, "r²SCAN-D4": 466.6, "ωB97M(2)": 496.8, "CCSD(T)": 485.8}, {"member": "Cu(acnac)2", "ωB97M-V": 277.2, "PBE0-D3(BJ)": 284.1, "r²SCAN-D4": 299.7, "ωB97M(2)": 256.0}, {"member": "Zn(acnac)2", "ωB97M-V": 407.3, "PBE0-D3(BJ)": 395.3, "r²SCAN-D4": 393.8, "ωB97M(2)": 414.4, "CCSD(T)": 426.2}, {"member": "Ge(acnac)2", "ωB97M-V": 305.5, "PBE0-D3(BJ)": 286.6, "r²SCAN-D4": 285.8, "ωB97M(2)": 312.8, "CCSD(T)": 305.0}, {"member": "Sn(acnac)2", "ωB97M-V": 327.2, "PBE0-D3(BJ)": 307.7, "r²SCAN-D4": 312.0, "ωB97M(2)": 335.6, "CCSD(T)": 328.8}], "agreement": {"margin": 4.0, "all methods": {"on_each_member's_sign": {"agree": 14, "disagree": 0}, "on_each_pair's_order": {"agree": 76, "disagree": 9, "too_close_to_tell": 6}}, "PBE0-D3(BJ) against ωB97M-V": {"on_each_member's_sign": {"agree": 14, "disagree": 0}, "on_each_pair's_order": {"agree": 82, "disagree": 4, "too_close_to_tell": 5}, "mean_difference": -8.04, "mean_absolute_difference_as_percent_of_the_mean_size": 3.1, "mean_absolute_difference_in_changes_between_members_as_percent_of_their_mean_size": 19.5}, "r²SCAN-D4 against ωB97M-V": {"on_each_member's_sign": {"agree": 14, "disagree": 0}, "on_each_pair's_order": {"agree": 82, "disagree": 5, "too_close_to_tell": 4}, "mean_difference": -5.21, "mean_absolute_difference_as_percent_of_the_mean_size": 4.0, "mean_absolute_difference_in_changes_between_members_as_percent_of_their_mean_size": 26.1}, "ωB97M(2) against ωB97M-V": {"on_each_member's_sign": {"agree": 14, "disagree": 0}, "on_each_pair's_order": {"agree": 81, "disagree": 4, "too_close_to_tell": 6}, "mean_difference": 0.443, "mean_absolute_difference_as_percent_of_the_mean_size": 4.0, "mean_absolute_difference_in_changes_between_members_as_percent_of_their_mean_size": 28.6}, "CCSD(T) against ωB97M-V": {"on_each_member's_sign": {"agree": 9, "disagree": 0}, "on_each_pair's_order": {"agree": 34, "disagree": 2}, "mean_difference": 6.06, "mean_absolute_difference_as_percent_of_the_mean_size": 2.6, "mean_absolute_difference_in_changes_between_members_as_percent_of_their_mean_size": 20.8}}}]}